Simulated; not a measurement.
{"formula": "CeNpS4", "space_group": "P4/mmm", "property": "relaxed structure and formation energy", "method": {"name": "r²SCAN", "program": "dft", "known_error": "On compounds of Pa to Cm in our tests, with or without rVV10, it missed over 50 measured formation enthalpies by 0.07 to 0.08 eV per atom and 147 volumes by 2.2% on average."}, "notes": ["A learned potential took the relaxation's first steps, and DFT finished it. No distortion of lower symmetry was looked for, except any that an order of spins or orbitals brings, so the crystal may be unstable against one.", "The values with spin–orbit coupling rest on a further run, with no atom moved and the spins started along c. All the others leave it out. With Pa to Cm we haven't tested the coupling's effect on the formation energy against measurement, and it can differ much between functionals and between programs.", "The hull is built from a list of measured and predicted phases of these elements, in the same method. Most of those were relaxed by a learned potential and then loosely by DFT, which in a few left the potential's cell as it was.", "In our tests the cohesive energies of Th to Cm missed by up to 1 eV per atom.", "The formation energy is relative to fcc Ce, α-Np and orthorhombic S₈.", "Our list of phases has no other structure of this formula, so none was compared.", "r²SCAN leaves the 4f electron of trivalent Ce at the Fermi level, which can make an insulator a metal. A partly filled 4f shell has several states in r²SCAN, and a calculation can end in one that is up to 0.1 eV per atom above the lowest.", "A partly filled 5f shell has several states in r²SCAN, and a calculation can end in one that is up to 0.1 eV per atom above the lowest, with another gap and another ranking of the magnetic orders.", "The moments on neptunium are the spins alone, without the orbital moment, which opposes the spin and is usually as large or larger. The real moments on neptunium, and their order, may be quite different, or they may vanish.", "Neptunium has no stable isotope, so this crystal is radioactive.", "With spin–orbit coupling a gap in r²SCAN is usually too narrow, so it needn't be nearer the real one than the gap without.", "r²SCAN can choose the wrong magnetic order, or give one to a crystal that really has none."], "caution": "Some of these results are doubtful; see the notes after them.", "values": {"formation_energy_eV_per_atom": -1.943, "energy_above_hull_meV_per_atom": 49, "cohesive_energy_eV_per_atom": 5.3, "band_gap_eV": 0.92, "gap_is_direct": false, "least_direct_gap_eV": 0.95, "density_g_per_cm3": 6.04, "volume_Å3_per_atom": 23.16, "magnetic_order": "antiferromagnetic", "kind_of_order_is_decided_in_this_method": false, "net_moment_μB_per_formula_unit": 0.0, "formation_energy_with_spin_orbit_eV_per_atom": -1.936, "band_gap_with_spin_orbit_eV": 0.8, "dimensions_of_bonding": 3, "is_polar": false, "nearest_neighbours_Å": {"Np–S": 2.81, "Ce–S": 2.84}, "neighbours": {"Ce": "8 S at 2.84 Å [CeS₈ cube]", "Np": "8 S at 2.81 Å [NpS₈ cube]", "S": "2 Np at 2.81 Å and 2 Ce at 2.84 Å"}, "lowest_mixture_of_other_formulas": [{"formula": "Ce2NpS5", "space_group": "Pnma", "share_of_atoms": 0.667, "formation_energy_eV_per_atom": -2.264, "structure_is_by_analogy": true}, {"formula": "NpS3", "space_group": "P2_1/m", "share_of_atoms": 0.333, "formation_energy_eV_per_atom": -1.451, "structure_is_by_analogy": true}], "energy_above_that_mixture_meV_per_atom": 49}, "structure": {"cell": {"a": 4.613, "c": 6.532}, "sites": [["Ce", "1a", 0, 0, 0], ["Np", "1d", 0.5, 0.5, 0.5], ["S", "4i", 0, 0.5, 0.2538]], "relaxed_in": "r²SCAN", "before_relaxation": {"source": "a calculated one from the Alexandria database", "space_group": "P4/mmm", "cell": {"a": 4.594, "c": 6.501}, "sites": [["Ce", "1a", 0, 0, 0], ["Np", "1d", 0.5, 0.5, 0.5], ["S", "4i", 0, 0.5, 0.2567]]}}, "notes_on_the_results": {"notes": ["Through its 8 S, Ce shares edges with 4 Ce and 8 Np. Through its 8 S, Np shares edges with 8 Ce and 4 Np.", "The magnetic order is undecided, since the lowest states are too close to rank with confidence.", "The gap depends on the order: in r²SCAN and on the same k-points, another state, with a net moment of 3.0 μB per formula unit, has a gap that is 0.09 eV narrower.", "Its gap is called direct or indirect in the zone of the magnetic cell, which is twice as large as the crystal's primitive cell and folds its bands. r²SCAN puts the filled 5f levels of neptunium too high and the empty ones too low, so the real gap may be much wider than r²SCAN's.", "Its Ce comes out tetravalent, with no moment, which is doubtful in a compound without N, O, F or Cl: in our tests Ce was trivalent in all 30 such compounds that had a gap and a measured structure, though most of their formulas ask for that. So the real crystal, if it exists, may have moments on Ce, and then a narrower gap or none, whatever the method's usual error."]}, "run_times": {"relaxation_and_ground_state": ["The learned potential PET-OMat, first guess at the structure, which DFT may not use (6 atoms): 6 s on 4 vCPUs (AMD EPYC).", "r²SCAN single point, 13 runs: from 11 s (6 atoms, 150 k-points, light settings) to 54 s (12 atoms, 128 k-points, spin-polarised) on 4 vCPUs, summing to 6.3 min.", "r²SCAN single point, 2 runs (24 atoms, spin-polarised, light settings): 18 s (50 k-points) and 97 s (64 k-points) on 16 vCPUs.", "r²SCAN relaxation (6 atoms, 150 k-points, spin-polarised, 6 steps): 1.8 min on 4 vCPUs (Intel Xeon).", "r²SCAN single point with band energies, 2 runs (12 atoms, 128 k-points, spin-polarised): 12 s (bands at 16 k-points) and 32 s (bands at 63 k-points) on 16 vCPUs (Intel Xeon).", "r²SCAN single point with band energies (12 atoms, 50 k-points, bands at 12 k-points, spin-polarised): 45 s on 4 vCPUs (Intel Xeon).", "r²SCAN+SOC single point with band energies, 2 runs (12 atoms, 50 k-points): 2.0 min (bands at 12 k-points) and 2.5 min (with a search for the band edges over many further k-points) on 16 vCPUs.", "Together these used 2.5 vCPU-hours."]}}